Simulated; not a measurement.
{"series": "Responses to fields and strains: AlN with n Mg on cation sites and n Hf on cation sites, in a cell of 48 formula units, as a film at +3% strain", "what_changes": "the number n", "about": "These values are gathered from the members' own records, and the series may have further members that aren't given here. A pair of members is compared in the methods that have both. The methods disagree on it if two put it in opposite orders, each by more than any stated margin, and it's otherwise too close to tell if one is within that margin. Signs are counted likewise. A percentage is null where the mean size is within the margin. Agreement between methods doesn't show that they're right.", "quantities": [{"quantity": "the wurtzite phase's static permittivity along c", "methods_and_checks": ["DFT, for one domain at 0 K, from structures that the learned potential PET-MAD proposed. Each functional has its own relaxations. Against measurements, the static permittivity of stress-free cells in r²SCAN+rVV10 had errors of −35 to +15% (9 values) in AlN and its alloys."], "members": [{"member": "n = 0 (Al48N48)", "r²SCAN+rVV10": 9.77, "r²SCAN": 9.76, "PBEsol": 10.56, "LDA": 10.27}, {"member": "n = 4 (Al40Mg4Hf4N48)", "r²SCAN+rVV10": 12.03, "r²SCAN": 11.99, "PBEsol": 13.12, "LDA": 12.83}, {"member": "n = 8 (Al32Mg8Hf8N48)", "r²SCAN+rVV10": 14.5, "r²SCAN": 14.32, "PBEsol": 16.02, "LDA": 15.86}], "agreement": {"margin": 0.05, "all methods": {"on_each_member's_sign": {"agree": 3, "disagree": 0}, "on_each_pair's_order": {"agree": 3, "disagree": 0}}, "r²SCAN against r²SCAN+rVV10": {"on_each_member's_sign": {"agree": 3, "disagree": 0}, "on_each_pair's_order": {"agree": 3, "disagree": 0}, "mean_difference": -0.0767, "mean_absolute_difference_as_percent_of_the_mean_size": 0.6, "mean_absolute_difference_in_changes_between_members_as_percent_of_their_mean_size": 3.6}, "PBEsol against r²SCAN+rVV10": {"on_each_member's_sign": {"agree": 3, "disagree": 0}, "on_each_pair's_order": {"agree": 3, "disagree": 0}, "mean_difference": 1.13, "mean_absolute_difference_as_percent_of_the_mean_size": 9.4, "mean_absolute_difference_in_changes_between_members_as_percent_of_their_mean_size": 15.4}, "LDA against r²SCAN+rVV10": {"on_each_member's_sign": {"agree": 3, "disagree": 0}, "on_each_pair's_order": {"agree": 3, "disagree": 0}, "mean_difference": 0.887, "mean_absolute_difference_as_percent_of_the_mean_size": 7.3, "mean_absolute_difference_in_changes_between_members_as_percent_of_their_mean_size": 18.2}}}, {"quantity": "the wurtzite phase's e33, in C/m²", "methods_and_checks": ["DFT, for one domain at 0 K, from structures that the learned potential PET-MAD proposed. Each functional has its own relaxations. Against measurements, the constants e of stress-free cells in r²SCAN+rVV10 had errors of −13 to +24% (14 values) in AlN and its alloys."], "members": [{"member": "n = 0 (Al48N48)", "r²SCAN+rVV10": 2.13, "r²SCAN": 2.08, "PBEsol": 2.25, "LDA": 2.32}, {"member": "n = 4 (Al40Mg4Hf4N48)", "r²SCAN+rVV10": 2.78, "r²SCAN": 2.68, "PBEsol": 2.95, "LDA": 3.06}, {"member": "n = 8 (Al32Mg8Hf8N48)", "r²SCAN+rVV10": 3.51, "r²SCAN": 3.4, "PBEsol": 3.76, "LDA": 3.91}], "agreement": {"margin": 0.015, "all methods": {"on_each_member's_sign": {"agree": 3, "disagree": 0}, "on_each_pair's_order": {"agree": 3, "disagree": 0}}, "r²SCAN against r²SCAN+rVV10": {"on_each_member's_sign": {"agree": 3, "disagree": 0}, "on_each_pair's_order": {"agree": 3, "disagree": 0}, "mean_difference": -0.0867, "mean_absolute_difference_as_percent_of_the_mean_size": 3.1, "mean_absolute_difference_in_changes_between_members_as_percent_of_their_mean_size": 4.3}, "PBEsol against r²SCAN+rVV10": {"on_each_member's_sign": {"agree": 3, "disagree": 0}, "on_each_pair's_order": {"agree": 3, "disagree": 0}, "mean_difference": 0.18, "mean_absolute_difference_as_percent_of_the_mean_size": 6.4, "mean_absolute_difference_in_changes_between_members_as_percent_of_their_mean_size": 9.4}, "LDA against r²SCAN+rVV10": {"on_each_member's_sign": {"agree": 3, "disagree": 0}, "on_each_pair's_order": {"agree": 3, "disagree": 0}, "mean_difference": 0.29, "mean_absolute_difference_as_percent_of_the_mean_size": 10.3, "mean_absolute_difference_in_changes_between_members_as_percent_of_their_mean_size": 15.2}}}, {"quantity": "the wurtzite phase's d33 with its plane clamped, in pm/V", "methods_and_checks": ["DFT, for one domain at 0 K, from structures that the learned potential PET-MAD proposed. Each functional has its own relaxations. Against measurements, the constants d of stress-free cells in r²SCAN+rVV10 had errors of −22 to +28% (9 values) in AlN and its alloys."], "members": [{"member": "n = 0 (Al48N48)", "r²SCAN+rVV10": 7.27, "r²SCAN": 7.08, "PBEsol": 8.55, "LDA": 8.44}, {"member": "n = 4 (Al40Mg4Hf4N48)", "r²SCAN+rVV10": 12.97, "r²SCAN": 12.34, "PBEsol": 15.75, "LDA": 15.85}, {"member": "n = 8 (Al32Mg8Hf8N48)", "r²SCAN+rVV10": 23.07, "r²SCAN": 21.89, "PBEsol": 29.12, "LDA": 29.41}], "agreement": {"margin": 0.05, "all methods": {"on_each_member's_sign": {"agree": 3, "disagree": 0}, "on_each_pair's_order": {"agree": 3, "disagree": 0}}, "r²SCAN against r²SCAN+rVV10": {"on_each_member's_sign": {"agree": 3, "disagree": 0}, "on_each_pair's_order": {"agree": 3, "disagree": 0}, "mean_difference": -0.667, "mean_absolute_difference_as_percent_of_the_mean_size": 4.6, "mean_absolute_difference_in_changes_between_members_as_percent_of_their_mean_size": 6.3}, "PBEsol against r²SCAN+rVV10": {"on_each_member's_sign": {"agree": 3, "disagree": 0}, "on_each_pair's_order": {"agree": 3, "disagree": 0}, "mean_difference": 3.37, "mean_absolute_difference_as_percent_of_the_mean_size": 23.3, "mean_absolute_difference_in_changes_between_members_as_percent_of_their_mean_size": 30.2}, "LDA against r²SCAN+rVV10": {"on_each_member's_sign": {"agree": 3, "disagree": 0}, "on_each_pair's_order": {"agree": 3, "disagree": 0}, "mean_difference": 3.46, "mean_absolute_difference_as_percent_of_the_mean_size": 24.0, "mean_absolute_difference_in_changes_between_members_as_percent_of_their_mean_size": 32.7}}}, {"quantity": "the wurtzite phase's thickness coupling kt², in %", "methods_and_checks": ["DFT, for one domain at 0 K, from structures that the learned potential PET-MAD proposed. Each functional has its own relaxations. Against measurements, the coupling of stress-free cells in r²SCAN+rVV10 had errors of −4 to +94% (7 values) in AlN and its alloys."], "members": [{"member": "n = 0 (Al48N48)", "r²SCAN+rVV10": 15.2, "r²SCAN": 14.6, "PBEsol": 17.1, "LDA": 17.7}, {"member": "n = 4 (Al40Mg4Hf4N48)", "r²SCAN+rVV10": 25.3, "r²SCAN": 23.8, "PBEsol": 28.6, "LDA": 30.0}, {"member": "n = 8 (Al32Mg8Hf8N48)", "r²SCAN+rVV10": 38.7, "r²SCAN": 37.0, "PBEsol": 43.6, "LDA": 45.0}], "agreement": {"margin": 0.15, "all methods": {"on_each_member's_sign": {"agree": 3, "disagree": 0}, "on_each_pair's_order": {"agree": 3, "disagree": 0}}, "r²SCAN against r²SCAN+rVV10": {"on_each_member's_sign": {"agree": 3, "disagree": 0}, "on_each_pair's_order": {"agree": 3, "disagree": 0}, "mean_difference": -1.27, "mean_absolute_difference_as_percent_of_the_mean_size": 4.8, "mean_absolute_difference_in_changes_between_members_as_percent_of_their_mean_size": 4.7}, "PBEsol against r²SCAN+rVV10": {"on_each_member's_sign": {"agree": 3, "disagree": 0}, "on_each_pair's_order": {"agree": 3, "disagree": 0}, "mean_difference": 3.37, "mean_absolute_difference_as_percent_of_the_mean_size": 12.8, "mean_absolute_difference_in_changes_between_members_as_percent_of_their_mean_size": 12.8}, "LDA against r²SCAN+rVV10": {"on_each_member's_sign": {"agree": 3, "disagree": 0}, "on_each_pair's_order": {"agree": 3, "disagree": 0}, "mean_difference": 4.5, "mean_absolute_difference_as_percent_of_the_mean_size": 17.0, "mean_absolute_difference_in_changes_between_members_as_percent_of_their_mean_size": 16.2}}}, {"quantity": "the wurtzite phase's C33, in GPa", "methods_and_checks": ["DFT, for one domain at 0 K, from structures that the learned potential PET-MAD proposed. Each functional has its own relaxations. Against measurements, the stiffness of stress-free cells in r²SCAN+rVV10 had errors of −16 to +14% (19 values) in AlN and its alloys."], "members": [{"member": "n = 0 (Al48N48)", "r²SCAN+rVV10": 293.0, "r²SCAN": 294.0, "PBEsol": 264.0, "LDA": 275.0}, {"member": "n = 4 (Al40Mg4Hf4N48)", "r²SCAN+rVV10": 214.0, "r²SCAN": 217.0, "PBEsol": 188.0, "LDA": 193.0}, {"member": "n = 8 (Al32Mg8Hf8N48)", "r²SCAN+rVV10": 152.0, "r²SCAN": 155.0, "PBEsol": 129.0, "LDA": 133.0}], "agreement": {"margin": 1.5, "all methods": {"on_each_member's_sign": {"agree": 3, "disagree": 0}, "on_each_pair's_order": {"agree": 3, "disagree": 0}}, "r²SCAN against r²SCAN+rVV10": {"on_each_member's_sign": {"agree": 3, "disagree": 0}, "on_each_pair's_order": {"agree": 3, "disagree": 0}, "mean_difference": 2.33, "mean_absolute_difference_as_percent_of_the_mean_size": 1.1, "mean_absolute_difference_in_changes_between_members_as_percent_of_their_mean_size": 1.4}, "PBEsol against r²SCAN+rVV10": {"on_each_member's_sign": {"agree": 3, "disagree": 0}, "on_each_pair's_order": {"agree": 3, "disagree": 0}, "mean_difference": -26.0, "mean_absolute_difference_as_percent_of_the_mean_size": 11.8, "mean_absolute_difference_in_changes_between_members_as_percent_of_their_mean_size": 4.3}, "LDA against r²SCAN+rVV10": {"on_each_member's_sign": {"agree": 3, "disagree": 0}, "on_each_pair's_order": {"agree": 3, "disagree": 0}, "mean_difference": -19.3, "mean_absolute_difference_as_percent_of_the_mean_size": 8.8, "mean_absolute_difference_in_changes_between_members_as_percent_of_their_mean_size": 2.1}}}]}